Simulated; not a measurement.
{"formula": "YTiNi", "space_group": "P4/nmm", "property": "magnetic ground state among collinear orders", "method": {"name": "r²SCAN", "program": "dft", "known_error": "On metals of V to Ni other than oxides and halides in our tests, it told rightly whether a magnet has a net moment or is an antiferromagnet in 82 of 96, made strong magnets' net moments 14% too large on average, and gave moments to 13 of 22 that have no magnetic order. Its competing phases and elements may have used any of our builds. Put on one zero, their energies agreed within 0.13 meV per atom in nine of ten, but about one magnetic run in fifty ended in another state."}, "structure": {"origin_choice": 2, "cell": {"a": 4.316, "c": 6.237}, "sites": [["Y", "2c", 0.25, 0.25, 0.3726], ["Ti", "2a", 0.75, 0.25, 0], ["Ni", "2c", 0.25, 0.25, 0.8146]], "relaxed_in": "r²SCAN", "starting_structure": "a calculated one from the Alexandria database"}, "values": {"magnetic_order": "none", "kind_of_order_is_decided_in_this_method": true, "net_moment_μB_per_formula_unit": 0.0}, "ground_state": {"method": "r²SCAN", "program": "dft", "energy_above_hull_meV_per_atom": 0}, "notes_on_the_results": {"notes": ["No lower state came from starting with parallel or opposed spins. The first, coarse run had moments, which died in the relaxation."]}}